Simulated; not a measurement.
{"title": "The binding of In–Mn pairs in Ag", "host": {"structure": "face-centred cubic", "space_group": "Fm-3m (225)", "sites_in_the_supercell": 108, "its_shortest_side_Å": 12.3}, "method": "Plane-wave PAW DFT in VASP 6.6.1, at 0 K and with no zero-point energy, in one periodic supercell of the ideal crystal. The learned potential PET-MAD proposed starts, and r²SCAN relaxed them. PBEsol and RPBE are single points on those structures, scaled to each one's own volume, and might themselves prefer others. All three share r²SCAN's corrections for a denser k-mesh and for elastic images. Relaxations were at a fixed lattice, at 420 eV on a 2×2×2 shifted mesh. The pairs' began shaken, and any symmetry that they nearly ended with was then made exact. The guests' values are from final single points at 500 eV, on a 4×4×4 shifted mesh, with Gaussian smearing of 0.2 eV extrapolated to none. The denser mesh is 6×6×6 shifted, with r²SCAN's density held, so VASP warns of its stress and forces, which aren't used. The potential relaxed 15 placings of the pair, and r²SCAN 3 of those: the nearest few, and the potential's lowest. So a lower form, or a bound one further apart, can have been missed. Alone, Mn was relaxed with spin. The pairs were relaxed with spin, from one set of starting moments. A run with spin began with a few cycles of PBEsol+U, which aren't meant to converge, so that its moments started full. No value has a U.", "definitions": "A binding energy is the total energy of the two lone guests' cells, less that of the pair's cell and the perfect one, so it's positive where they attract. It's corrected for each cell's elastic energy with its periodic images, by point dipoles in an anisotropic continuum, from r²SCAN's stresses and stiffness in all three methods. Each guest is on the site that r²SCAN found lowest for it alone, of those listed as tried, and may shift in a pair. Only the lowest place of each sort is given, and another, such as a second kind of void, can lie within 0.03 eV. The host lacks only the atoms that the guests replace. No further vacancy, antisite or third guest takes part, and nothing precipitates, though any of those may lie far lower. Spins are collinear, with no spin–orbit coupling. A relaxation volume is that by which the free crystal would swell, and a moment is that in the atom's own sphere. A guest's neighbours are the host's atoms up to 0.35 Å beyond its nearest. A lone guest's offset of under 0.1 Å from its site may only be left from a shaken start.", "lab_check": "Pairs of two substitutional guests narrowly missed one of our marks against measurements. For five first-neighbour pairs of In in Cu and Ag, measured by perturbed angular correlation (tabulated by Baumvol et al., Phys. Rev. B 22, 5115), r²SCAN's mean error is 0.032 eV, or 29% of their mean binding, where the mark was 30%. But its mean error in their differences is 78% of the mean difference, where the mark was 70%. The sign is right in those five, and in five of six others of In in Ag (measured by Sternik and Królas). The sixth, In–Mn, attracts in the lab, while r²SCAN finds next to no binding. No other host, and no non-metal guest, was checked.", "known_errors": "The cell's size is probably the largest error. Going from 108 to 256 atoms moved r²SCAN's binding energy of the closest pair by 0.004 eV (2%) for Al–Al in Cu and 0.005 (10%) for Cu–Cu in Al, but by 0.08 (48%) for Ti–O in Al, whose greatest fell by 0.06 (60%). So one of under about 0.1 eV may be the cell's, even where the methods agree. Relaxing at the coarser settings can leave 0.02 eV, which is 20% of a weak binding of 0.1 eV. In five cases, denser meshes moved r²SCAN's by up to 0.024 eV (at most 14% of a case's largest), and the other two methods', with the shared correction, by up to 0.04 (at most 42%). In two, a higher cutoff with harder datasets moved them by up to 0.008 eV (5%). Those tests moved a lone guest's relaxation volume by up to 1.3 Å³ (20%). A harder search with the same potential, from another seed, found no lower pair in 6 of 6 cases. All these tests were in Al or Cu, but for one of the self-consistent mesh in Mo. Halving the smearing moves a binding energy by 0.005 eV on average (5% of a weak one), and by up to 0.025. No second code has repeated these values.", "host's_volume_per_atom_Å³": {"r²SCAN": 17.31, "PBEsol": 16.64, "RPBE": 18.67}, "lone_guests_in_r²SCAN": {"In": {"site": "in place of Ag", "neighbours_Å": "12 Ag at 2.93", "off_its_site_Å": 0.0, "Bader_charge": 0.47, "relaxation_volume_Å³": 3.2, "principal_elastic_dipoles_eV": [2.1, 2.1, 2.1]}, "Mn": {"site": "in place of Ag", "neighbours_Å": "12 Ag at 2.89", "off_its_site_Å": 0.0, "Bader_charge": 0.82, "moment_μB": 4.31, "relaxation_volume_Å³": -1.4, "principal_elastic_dipoles_eV": [-0.9, -0.9, -0.9]}}, "pairs": [{"distance_Å": 2.97, "binding_energy_eV": {"r²SCAN": -0.005, "PBEsol": -0.017, "RPBE": 0.004}, "of_which_the_corrections_eV": {"for_images": -0.001, "to_the_densest_mesh": 0.002}, "r²SCAN": {"their_sites'_distance_Å": 2.9, "shared_neighbours": 4, "change_in_relaxation_volume_Å³": 0.4, "host's_largest_move_Å": 0.03, "In": {"neighbours_Å": "1 Ag at 2.91, 4 Ag at 2.92, 6 Ag at 2.93", "off_its_site_Å": 0.02, "Bader_charge": 0.38, "moment_μB": -0.02}, "Mn": {"neighbours_Å": "1 Ag at 2.85, 4 Ag at 2.87, 2 Ag at 2.90, 4 Ag at 2.92", "off_its_site_Å": 0.05, "Bader_charge": 0.78, "moment_μB": 4.27}}}, {"distance_Å": 4.11, "binding_energy_eV": {"r²SCAN": 0.001, "PBEsol": -0.009, "RPBE": 0.006}, "of_which_the_corrections_eV": {"for_images": -0.001, "to_the_densest_mesh": -0.003}, "r²SCAN": {"their_sites'_distance_Å": 4.11, "shared_neighbours": 4, "change_in_relaxation_volume_Å³": 0.4, "host's_largest_move_Å": 0.03, "In": {"neighbours_Å": "12 Ag at 2.93", "off_its_site_Å": 0.0, "Bader_charge": 0.47, "moment_μB": 0.0}, "Mn": {"neighbours_Å": "12 Ag at 2.89", "off_its_site_Å": 0.0, "Bader_charge": 0.82, "moment_μB": 4.31}}}, {"distance_Å": 5.05, "binding_energy_eV": {"r²SCAN": 0.006, "PBEsol": 0.001, "RPBE": 0.015}, "of_which_the_corrections_eV": {"for_images": -0.001, "to_the_densest_mesh": 0.003}, "r²SCAN": {"their_sites'_distance_Å": 5.03, "shared_neighbours": 2, "change_in_relaxation_volume_Å³": 0.4, "host's_largest_move_Å": 0.04, "In": {"neighbours_Å": "2 Ag at 2.92, 7 Ag at 2.93, 3 Ag at 2.94", "off_its_site_Å": 0.0, "Bader_charge": 0.46, "moment_μB": 0.0}, "Mn": {"neighbours_Å": "3 Ag at 2.87, 2 Ag at 2.88, 6 Ag at 2.89, 1 Ag at 2.91", "off_its_site_Å": 0.03, "Bader_charge": 0.82, "moment_μB": 4.3}}}], "greatest_binding_energy_of_these_eV": {"r²SCAN": 0.006, "PBEsol": 0.001, "RPBE": 0.015}, "the_methods'_agreement": {"the_closest_form": "is within 0.02 eV of no binding in r²SCAN, PBEsol and RPBE", "each_method's_lowest_form": "is within 0.02 eV of no binding in r²SCAN, PBEsol and RPBE", "methods_that_prefer_another_form_than_r²SCAN's_by_over_0.02_eV": "none"}, "atoms_near_r²SCAN's_lowest_pair_Å": "In 0.00 0.00 0.00; Mn 2.07 -2.07 -4.12; Ag 4.10 -4.10 -4.11; Ag 2.06 -4.11 -6.15; Ag 4.11 -2.06 -6.15; Ag 2.06 -4.10 -2.07; Ag 4.10 -2.06 -2.07; Ag 4.10 -0.02 -4.11; Ag 0.02 -4.10 -4.11; Ag 2.07 -0.02 -2.09; Ag 0.02 -2.07 -2.09; Ag 2.07 -0.02 -6.15; Ag 0.02 -2.07 -6.15; Ag 0.02 -0.02 -4.12; Ag -2.07 0.00 -2.07; Ag 0.00 2.07 -2.07; Ag 2.07 2.07 0.00; Ag -2.07 -2.07 0.00; Ag -2.07 2.07 0.00; Ag 2.07 0.00 2.07; Ag 0.00 -2.07 2.07; Ag -2.07 0.00 2.07; Ag 0.00 2.07 2.07; Ag 2.08 -2.08 0.00", "run_times": ["a reference's energy against its size, by r²SCAN in VASP (1 atoms): 151 s on 32 vCPUs (AMD EPYC).", "a reference's energy against its size, by PBEsol in VASP (1 atoms): 57 s on 32 vCPUs (AMD EPYC).", "a reference's energy against its size, by RPBE in VASP (1 atoms): 54 s on 32 vCPUs (AMD EPYC).", "a relaxation by r²SCAN at the quick settings, in VASP, 6 runs (108 atoms): 757 to 7,832 s each on 32 vCPUs (AMD EPYC, Intel Xeon).", "the strained host, for its stiffness, by r²SCAN in VASP, 6 runs (1 atoms): 492 to 658 s each on 32 vCPUs (AMD EPYC).", "tests of the perfect cell for a distortion and a moment, by r²SCAN in VASP (108 atoms): 5,151 s on 32 vCPUs (Intel Xeon).", "a single point by r²SCAN at the final settings, and on a denser mesh with its density held, in VASP, 6 runs (108 atoms): 2,325 to 41,196 s each on 32 vCPUs (AMD EPYC, Intel Xeon).", "a search with the learned potential PET-MAD, 3 runs: 36 to 55 s each on 8 vCPUs (AMD EPYC, Intel Xeon).", "a single point by PBEsol at the final settings, in VASP, 6 runs (108 atoms): 362 to 8,112 s each on 32 vCPUs (AMD EPYC).", "a single point by RPBE at the final settings, in VASP, 6 runs (108 atoms): 410 to 8,606 s each on 32 vCPUs (AMD EPYC, Intel Xeon)."]}